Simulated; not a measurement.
{"formula": "ZnBeTe2", "space_group": "R3m", "property": "effective masses", "method": {"name": "r²SCAN+rVV10 without spin–orbit coupling or phonons, as the bare bands' conductivity masses, averaged over each edge's carriers at 300 K", "program": "The DFT code and BoltzTraP2 26.3.1", "known_error": "In our tests against HSE06 with spin–orbit coupling, r²SCAN's mean masses were 8% off for the electrons of 12 semiconductors and 13% off for the holes of nine, which were mostly too light."}, "notes": ["A carrier's mass is the harmonic mean over directions.", "The distance to the next band is the least at one k-point, among the states within 0.1 eV of the edge.", "Spin–orbit coupling on its heavy atoms can change the masses markedly.", "Spin–orbit coupling splits a degenerate valence top, and can make the holes' density-of-states mass lighter.", "Coordinates of k are in the reciprocal axes of the conventional cell.", "The remaining notes are on the crystal's structure and ground state.", "The gap in r²SCAN+rVV10 is typically 20 to 30% too narrow, by our tests.", "With spin–orbit coupling a gap in r²SCAN+rVV10 is usually too narrow, so it needn't be nearer the real one than the gap without."], "structure": {"cell": {"a": 4.146, "c": 20.369}, "sites": [["Zn", "3a", 0, 0, 0], ["Be", "3a", 0, 0, 0.4988], ["Te", "3a", 0, 0, 0.1286], ["Te", "3a", 0, 0, 0.6184]], "relaxed_in": "r²SCAN+rVV10", "starting_structure": "a calculated one from the Alexandria database"}, "values": {"electron_mass_mₑ": 0.35, "electron_masses_by_direction_mₑ": {"in the ab plane": 0.46, "along c": 0.23}, "electron_density_of_states_mass_mₑ": 0.95, "effective_density_of_conduction_states_at_300_K_per_cm3": 2.3e+19, "conduction_bottom_at": "zone-boundary point k = (0, 0.5, 1)", "distance_to_the_next_conduction_band_eV": 0.21, "hole_mass_mₑ": 0.42, "hole_masses_by_direction_mₑ": {"in the ab plane": 0.32, "along c": 1.2}, "hole_density_of_states_mass_mₑ": 1.0, "effective_density_of_valence_states_at_300_K_per_cm3": 2.7e+19, "valence_top_at": "Γ", "distance_to_the_next_valence_band_eV": 0.0}, "ground_state": {"method": "r²SCAN+rVV10", "program": "dft", "energy_above_hull_meV_per_atom": 28, "magnetic_order": "none"}, "notes_on_the_results": {"notes": ["Two bands meet at the valence top, to within 5 meV."]}, "run_times": {"this_property": ["r²SCAN+rVV10 single point with band energies, 6 runs (4 atoms, 108 k-points): from 8 s (bands at 58 k-points) to 28 s (bands at 252 k-points) on 4 vCPUs, summing to 94 s.", "BoltzTraP2, band interpolation and Boltzmann transport (4 atoms, 5 bands, 770 irreducible k-points): 39 s on 4 vCPUs (AMD EPYC).", "Together these used 8.9 vCPU-minutes."]}}